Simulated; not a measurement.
{"formula": "Mg30NiFeO32", "space_group": "P4/mmm", "property": "magnetic ordering temperature, exchange couplings and magnons", "method": {"name": "r²SCAN linear response, with a classical Monte Carlo", "program": "The DFT code and UppASD 6.0.2"}, "notes": ["These values belong to the calculated collinear order, which may well not be the real one, and another order would have others.", "The spins are turned slightly, with all the electrons free to relax, and the energy is mapped on E = −Σ J e·e over pairs of unit vectors, so a positive J favours parallel spins.", "The response leaves out the U with which the crystal was relaxed.", "The Curie–Weiss temperature is much rougher than an ordering temperature, and can have the wrong sign where couplings compete.", "A coupling's neighbours are the number of such pairs that an atom of its first site has, on average.", "The remaining notes are on the crystal's structure and ground state.", "In our tests on oxides, the gap in r²SCAN with a U missed measured ones by 0.5 eV on average, and was about as often too wide as too narrow.", "r²SCAN+U can choose the wrong magnetic order, or give one to a crystal that really has none."], "caution": "Some of these results are doubtful; see the notes after them.", "structure": {"cell": {"a": 8.425, "c": 8.403}, "sites": [["Mg", "1a", 0, 0, 0], ["Mg", "1b", 0, 0, 0.5], ["Mg", "2e", 0, 0.5, 0.5], ["Mg", "2f", 0, 0.5, 0], ["Mg", "4j", 0.2505, 0.2505, 0], ["Mg", "4k", 0.2503, 0.2503, 0.5], ["Mg", "8s", 0.2499, 0, 0.2501], ["Mg", "8t", 0.2492, 0.5, 0.2495], ["Ni", "1c", 0.5, 0.5, 0], ["Fe", "1d", 0.5, 0.5, 0.5], ["O", "2g", 0, 0, 0.2496], ["O", "2h", 0.5, 0.5, 0.2509], ["O", "4i", 0, 0.5, 0.2487], ["O", "4l", 0.2501, 0, 0], ["O", "4m", 0.2492, 0, 0.5], ["O", "4n", 0.2493, 0.5, 0], ["O", "4o", 0.2434, 0.5, 0.5], ["O", "8r", 0.2505, 0.2505, 0.2498]], "relaxed_in": "r²SCAN+U (U = 2.4 eV on Ni and 2.5 eV on Fe)", "starting_structure": "a calculated one from the Materials Project"}, "values": {"curie_temperature_K": null, "mean_field_temperature_K": 199, "curie_weiss_temperature_K": -146, "model_keeps_the_order": true, "magnon_bandwidth_meV": 56, "mean_spins_with_what_they_induce_μB": {"Ni": 1.94, "Fe": 3.94}, "chief_couplings": [{"pair": "Ni–Fe", "distance_Å": 4.2, "neighbours": 2, "spins": "opposed", "J_meV": -24.7}, {"pair": "Ni–Ni", "distance_Å": 8.4, "neighbours": 2, "spins": "parallel", "J_meV": 1.4}, {"pair": "Fe–Fe", "distance_Å": 8.4, "neighbours": 2, "spins": "parallel", "J_meV": 0.7}]}, "ground_state": {"method": "r²SCAN+U", "program": "dft", "energy_above_hull_meV_per_atom": 5, "magnetic_order": "ferrimagnetic", "kind_of_order_is_decided_in_this_method": false}, "notes_on_the_results": {"notes": ["In this calculation it is an insulator.", "All of one atom's couplings add up to: Ni +52.1, Fe +50.8 meV. In such a sum each counts as positive where it favours this order. The model fades them out between 7 and 14 Å, and each sum is of the faded ones, though the chief couplings are given whole. In the model, parallel spins lie 50 meV per spin above this order, with the structure held.", "In the model this order is stable against every small turn, so no spiral, canting or other order lies lower.", "In a classical Monte Carlo (UppASD) it orders at 9.0 K, against 199 K in mean field. Its couplings of over a twentieth of the strongest join the spins only into chains. The Monte Carlo's figure then rests on what little holds the order together, and on the shape of the sample that was simulated, so it isn't given as a value. Whether and where the real crystal orders would also depend on quantum fluctuations and on the anisotropy, which is left out. In a ferrimagnet the Curie–Weiss temperature describes only the susceptibility far above the transition, and says little about the transition itself.", "The magnons are from linear spin-wave theory without anisotropy, and some spins twist almost freely, at least in one direction, so no stiffness is given for the long waves.", "The response is on a k-mesh of 54 points, with a smearing of 0.05 eV.", "With the same couplings, quantum spins that all had one S would have mean-field and Curie–Weiss temperatures (S + 1)/S times as large as these classical ones. But the model's moments differ in size, and if the real spins do too, no such factor holds.", "For Cr, Mn, Fe and Ni, r²SCAN's couplings are usually too strong (judging by Alaei et al., arXiv:2504.15764). Classical spins order too low, which partly hides that in the temperature.", "The remaining notes are on the crystal's structure and ground state.", "The lowest calculated mixture of competing phases rests on the fitted energy of Ni, with which that metal's compounds are usually off by 0.1 eV for each of its atoms, and seldom by over 0.3. Alloys and other metal-rich compounds of Ni are left out in r²SCAN+U, and one of them might lower the mixture.", "The magnetic order is undecided, since the lowest states are too close to rank with confidence."]}, "run_times": {"this_property": ["r²SCAN single point (64 atoms, 36 k-points, spin-polarised, light settings): 49 s on 16 vCPUs (Intel Xeon).", "r²SCAN single point with exchange couplings (64 atoms, 54 k-points, spin-polarised): 6.8 min on 16 vCPUs (Intel Xeon).", "UppASD, classical Heisenberg Monte Carlo temperature scan with the model's ground state and spin waves (2 spins and 38 couplings per cell, supercells of some thousands of spins): 3.0 min on 2 vCPUs (AMD EPYC).", "Together these used 2.1 vCPU-hours."]}}